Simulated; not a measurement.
{"property": "adsorption energy", "adsorbate": "Si2Cl6", "adsorbate_name": "hexachlorodisilane", "adsorbate_formula": "Cl6Si2", "surface": "bare Ta(110)", "series": ["Adsorption of Si2Cl6 on the close-packed faces of bare metals, changing the metal"], "definition": "The energy of the slab with one adsorbate, less those of the relaxed clean slab and the free adsorbate, so that a negative one means binding. It has no zero-point, thermal or spin–orbit term.", "method": "Plane-wave PAW DFT, with a dipole correction and Gaussian smearing of 0.2 eV, extrapolated to none. r²SCAN+rVV10 relaxed the slabs at a cutoff of 570 eV with a shifted 3×3 mesh. rev-vdW-DF2 and vdW-DF2 each relaxed the lowest structure and its references again, with no search of its own (so a looser form may be lower in it) and with the slab scaled to its own lattice, at 510 eV (570 for vdW-DF2). The free adsorbate is in a box, at Γ with 0.01 eV of smearing. The DFT code's cutoffs are the middle of a smooth edge, and its single points have its search for lower electronic states. The slab's runs have no spin.", "slab": "The slab was cut from the bulk crystal, with 4 atomic layers. The lowest 2 are held at the bulk's places. Its cell has 64 Ta, and one adsorbate on one side, which is 0.81 per nm².", "search": "The learned potential PET-MAD with D3 and another learned potential proposed poses from 240 starts and 48 further moves. DFT took a few steps in 14 trials, and went on to relax 9. The search was for the whole molecule, and didn't look for its reactions, whose products may lie much lower. Starts were put in contact, so a barrier may lie between the gas and a structure here.", "known_errors": "Against 16 measured energies of NH₃ and small organic molecules on Cu, Ag, Au and Pt, r²SCAN+rVV10 failed our check. It missed them by 0.22 eV on average (31% of their mean), always binding too strongly, and changes between like cases by 0.22 eV (42%). The other methods' errors in the energies were 11% in rev-vdW-DF2, 34% in vdW-DF2 and 55% in RPBE (4 cases). None of those adsorbates had Cl or Si. Against the RPA on its own structures, on Cu, Ru, Mo and TiN, r²SCAN+rVV10 bound molecules more strongly by 0.42 eV on average (44%, in 38 cases), and atoms and radicals by 0.45 eV (12%, in 17). rev-vdW-DF2 did so by 21% and 13%. In 70 random cases, two searches that were at least as thorough as this one differed by over 0.05 eV in five (by up to 1.2 eV, or about 50%), and in a sixth only one of them found a minimum with the molecule whole. So a lower structure is missed in a few per cent or more. In 25 cases, 1.3 to 2 times the area moved the energy by 0.02 eV on average (1%), and 0.19 at most. On ten metallic faces two more held layers moved CO's and O's energies by 0.06 eV on average (2%), and by 0.13 at most.", "adsorption_energy_eV": {"r²SCAN+rVV10": -0.61, "rev-vdW-DF2": -0.48, "vdW-DF2": -0.41}, "agreement": "The 3 functionals agree on the sign. They span 0.20 eV, or 33% of r²SCAN+rVV10's value.", "lower_product_from_another_start": {"about": "So in r²SCAN+rVV10 the whole adsorbate is at best metastable. The barrier to this wasn't calculated and may be high, and other products may lie lower.", "binding": "It is split into ClSi (bonded to the surface's Ta), 5 × Cl (bonded to the surface's Ta) and Si (bonded to the surface's Ta). Within the adsorbate 1 Si–Si and 5 Si–Cl bonds opened.", "energy_from_the_same_zero_eV": {"r²SCAN+rVV10": -11.67, "rev-vdW-DF2": -10.31, "vdW-DF2": -8.3}}, "log10_of_the_desorption_rate_per_s": {"about": "Only an estimate, which takes the binding energy for the barrier. Its prefactor of 1e16 per second is assumed, and could be off by two or three powers of ten. Each 0.1 eV of error in the energy is about another, and r²SCAN+rVV10 mostly binds too strongly, so the true rate is probably higher, and may lie outside the range. A reaction may come first.", "150 °C": {"r²SCAN+rVV10": 9, "range_over_the_functionals": [9, 11]}, "300 °C": {"r²SCAN+rVV10": 11, "range_over_the_functionals": [11, 12]}}, "in_r²SCAN+rVV10": {"geometry": {"about": "A bond here is a distance within 0.4 Å of the sum of two covalent radii, or 0.3 Å with H.", "binding": "2 of its Cl are each bonded to 1 Ta of the surface.", "bonds_to_the_surface": {"adsorbate Cl (which had bonds to 1 Si) to surface Ta": {"ang": [2.83, 2.84], "bond_index_ICOBI": [0.18, 0.18]}}, "height_of_its_lowest_Cl_over_the_outermost_Ta_ang": 2.92, "its_most_changed_bonds_free_and_adsorbed_ang": {"Si–Cl": [[2.033, 2.077], [2.034, 2.076], [2.033, 2.029], [2.034, 2.03]], "Si–Si": [[2.327, 2.363]]}, "largest_move_in_the_slab_but_for_H_ang": {"Ta": 0.09}, "shortest_distance_to_its_periodic_images_ang": 6.5}, "parts_of_the_energy_eV": {"straining_the_slab": 0.08, "straining_the_adsorbate": 0.12, "joining_the_two_in_those_shapes": -0.81}, "rVV10's_term_within_the_whole_eV": -0.6, "bader_charges_e": {"net_on_the_adsorbate's_atoms": -0.21, "at_its_closest_bonds_before_and_after": {"adsorbate Cl (which had bonds to 1 Si)": [-0.76, -0.81], "surface Ta": [-0.13, 0.02]}}, "dipole_of_the_free_adsorbate_debye": 0.0, "work_function_clean_and_covered_eV": [4.98, 4.16], "d_band_centre_of_the_clean_site_from_the_fermi_level_eV": {"Ta": 1.24}, "other_relaxed_structures": [{"binding": "3 of its Cl are each bonded to 1 Ta of the surface.", "closest_bonds": ["adsorbate Cl (which had bonds to 1 Si) to surface Ta, 2.83 Å", "adsorbate Cl (which had bonds to 1 Si) to surface Ta, 2.85 Å"], "energy_from_the_same_zero_eV": -0.61}], "structure": {"about": "In Å, from the slab's nearest atom, with z along the outward normal.", "cell_ang": [[11.41, 0.0, 0.0], [-3.803, 10.757, 0.0], [0.0, 0.0, 28.0]], "adsorbate": ["Si -1.24 -1.12 3.90", "Cl -4.82 -0.67 3.69", "Si -3.13 0.20 4.42", "Cl -3.26 0.29 6.45", "Cl -2.91 2.07 3.68", "Cl -1.78 -2.82 2.83", "Cl 0.16 -0.04 2.83", "Cl -0.34 -1.76 5.60"], "nearest_atoms_of_the_slab": ["Ta 0.00 0.00 0.00", "Ta -1.89 -2.67 0.00", "Ta -3.80 2.71 -0.09", "Ta -5.71 0.01 -0.09", "Ta -0.94 -5.39 -0.10", "Ta 2.88 0.01 -0.10", "Ta 0.99 -2.71 -0.11", "Ta -0.93 2.70 -0.10", "Ta -4.75 -2.70 -0.10", "Ta -2.86 0.02 -0.13"]}}, "as_the_other_functionals_relaxed_it": {"rev-vdW-DF2": {"lattice_longer_by_percent": 0.2, "bond_from_its_Cl_to_Ta_ang": 2.93}, "vdW-DF2": {"lattice_longer_by_percent": 2.7, "binding": "No atom of it is within bonding distance of the surface, and it has no ordinary hydrogen bond.", "distance_from_its_Cl_to_Ta_ang": 3.91}}, "orbital_levels_from_the_vacuum_eV": {"about": "An empty level within 1.2 eV of the vacuum is left out.", "r²SCAN+rVV10": {"free_adsorbate": {"highest_filled": -7.79, "lowest_empty": -1.72}}}, "runs_below": "They are those on the slab with its adsorbate, and any that ran out of memory. The references' had like inputs, and are left out with their warnings. The first steps were stopped after six on purpose, which the DFT code can call a failure.", "run_times": ["relaxations with a learned potential, and not DFT (72 atoms): 25 s on one shared H100.", "search for poses with the learned potential PET-MAD-S 1.6.0 and D3 (72 atoms): 715 s on 16 vCPUs (AMD EPYC).", "run in the DFT code that needed more memory, 22 runs: 139 to 841 s each on 8 vCPUs (AMD EPYC, Intel Xeon).", "r²SCAN+rVV10 first steps from several poses in the DFT code, 4 runs (72 atoms): 1,604 to 2,747 s each on 16 vCPUs (AMD EPYC, Intel Xeon).", "r²SCAN+rVV10 relaxation, 9 runs (72 atoms): 381 to 3,660 s each on 16 vCPUs (AMD EPYC, Intel Xeon).", "r²SCAN+rVV10 single point, 4 runs (72 atoms): 459 to 1,349 s each on 16 vCPUs (Intel Xeon).", "rev-vdW-DF2 relaxation, 2 runs (72 atoms): 270 to 2,027 s each on 16 vCPUs (Intel Xeon).", "rev-vdW-DF2 single point, 2 runs (72 atoms): 154 to 409 s each on 16 vCPUs (Intel Xeon).", "vdW-DF2 relaxation, 2 runs (72 atoms): 1,535 to 1,767 s each on 16 vCPUs (Intel Xeon).", "vdW-DF2 single point, 2 runs (72 atoms): 163 to 211 s each on 16 vCPUs (Intel Xeon)."]}